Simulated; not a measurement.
{"formula": "Hf2CrNi9", "space_group": "P4/mmm", "property": "plasma frequency and Fermi velocity", "method": {"name": "r²SCAN", "program": "The DFT code and BoltzTraP2 26.3.1", "known_error": "In our tests on 28 metals, its plasma frequencies missed the measured ones by 13% in the median and were mostly too high, most of all in the magnets Fe and FeSn, at 1.7 and 2.6 times the measured."}, "notes": ["BoltzTraP2 interpolated the bands from 889 irreducible k-points. The sums over the Fermi surface are at 300 K, without spin–orbit coupling. The plasma frequency is Drude's, unscreened. All electrons are taken to have one mean free path λ, which isn't calculated. Correlations that make electrons heavier are left out.", "These are the figures of the magnetic order that is given, and can change much with that order.", "The remaining notes are on the crystal's structure and ground state.", "r²SCAN puts the magnetic metals Cr, Fe and Co too low in energy beside many of their compounds, so one that has been made can seem unstable, most of all where that element is among its competing phases.", "r²SCAN can give a metal moments that are too large, or that the real one lacks, and can choose the wrong order."], "structure": {"cell": {"a": 3.652, "c": 10.87}, "sites": [["Hf", "2g", 0, 0, 0.3274], ["Cr", "1a", 0, 0, 0], ["Ni", "1c", 0.5, 0.5, 0], ["Ni", "2e", 0, 0.5, 0.5], ["Ni", "2h", 0.5, 0.5, 0.3294], ["Ni", "4i", 0, 0.5, 0.1568]], "relaxed_in": "r²SCAN", "starting_structure": "a calculated one from the Alexandria database"}, "values": {"plasma_frequency_eV": 2.57, "rms_fermi_velocity_1e5_m_per_s": 2.06, "resistivity_times_mean_free_path_1e-16_ohm_m2": 25.4, "lowest_plasma_frequency_eV": 2.14, "highest_plasma_frequency_eV": 2.77, "resistivity_times_mean_free_path_along_best_axis_1e-16_ohm_m2": 20.2, "resistivity_times_mean_free_path_along_worst_axis_1e-16_ohm_m2": 52.8, "spin_polarisation_of_current_percent": -20}, "ground_state": {"method": "r²SCAN", "program": "dft", "energy_above_hull_meV_per_atom": 47, "magnetic_order": "ferromagnetic"}, "notes_on_the_results": {"notes": ["The plasma frequency is 2.77 eV in the ab plane and 2.14 along c, with a root mean square of 2.57.", "The resistivity times λ is 20.2 × 10⁻¹⁶ Ω m² in the ab plane and 52.8 along c, with a harmonic mean of 25.4.", "The mean plasma frequency is 1.62 eV for the majority spin and 2.00 eV for the minority spin, which add in squares. In these sums the two spins have 0.69 and 0.03 states per eV and atom, with root-mean-square velocities of 1.33 and 8.32 × 10⁵ m/s. With one relaxation time, the current's spin polarisation is 20%, in favour of the minority spin."]}, "run_times": {"this_property": ["r²SCAN single point with band energies, 9 runs (12 atoms, 1,024 k-points, spin-polarised): from 27 s (bands at 60 k-points) to 89 s (bands at 320 k-points) on 16 vCPUs, summing to 8.6 min.", "BoltzTraP2, band interpolation and Boltzmann transport, 4 runs (12 atoms): from 11 s (21 bands, 60 irreducible k-points) to 18 s (22 bands, 889 irreducible k-points) on 4 vCPUs (AMD EPYC), summing to 56 s.", "Together these used 2.4 vCPU-hours."]}}